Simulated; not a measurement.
{"series": "Crystals in Cmcm with 2+2+4 In, 2 Sr and 2 X in the primitive cell: Hall coefficients", "what_changes": "the element X, and at times its site or the structure's type", "about": "These values are gathered from the members' own records, and the series may have further members that aren't given here. A pair of members is compared in the methods that have both. The methods disagree on it if two put it in opposite orders, each by more than any stated margin, and it's otherwise too close to tell if one is within that margin. Signs are counted likewise. A percentage is null where the mean size is within the margin. Agreement between methods doesn't show that they're right.", "quantities": [{"quantity": "the mean weak-field Hall coefficient at 295 K, for equal mean free paths, in 1e-10 m³/C", "methods_and_checks": ["Plane-wave PAW DFT, on perfect crystals at zero pressure, some of which may really be disordered, or stable only at another pressure or temperature. The main method is r²SCAN. Every method takes the main one's 0 K lattice. The transport is semiclassical, and the scattering isn't calculated: all states are assumed to have equal paths. The mean is a third of the Hall tensor's trace, and is negative for electrons. Our Hall coefficients missed their lab check, which was fixed beforehand for equal paths. In 15 nonmagnetic compounds at room temperature, two of them silicides and none an aluminide, the main method's differed from the measured ones by a median 59%, with one sign wrong, and 5 of 14 elements' signs were wrong too. For equal times the compounds' differed by 57%, with no sign wrong. With the phonons' own scattering they differed by 39%, with no sign wrong, in the 14 that gave a value. Most of the measurements are of films or were read off figures, and three doubtful ones were left out. Other studies of three of our worst misses, which we looked for only afterwards, differ from those used by up to tenfold and lie nearer to ours, so these figures may overstate our errors up to twofold."], "members": [{"member": "SrNiIn4 (Cmcm)", "note": "In HSE06 the program warned of a possible lower state, with a gap or unpaired spins, though true metals can get that warning too. None was searched for. In r²SCAN its bands' parts of the mean Hall coefficient for equal paths nearly cancel, so unequal scattering could change even its sign.", "r²SCAN": 0.306, "PBEsol": 0.385, "LAK": 0.721, "HSE06": 0.589, "r²SCAN with spin–orbit coupling": 0.223}, {"member": "SrPdIn4 (Cmcm)", "note": "In HSE06 the program warned of a possible lower state, with a gap or unpaired spins, though true metals can get that warning too. None was searched for. For a field along at least one axis, the Hall coefficient's sign depends on the scattering. In r²SCAN its bands' parts of the mean Hall coefficient for equal paths nearly cancel, so unequal scattering could change even its sign.", "r²SCAN": 1.17, "PBEsol": 1.04, "LAK": 1.33, "HSE06": 1.22, "r²SCAN with spin–orbit coupling": 1.07}, {"member": "SrPtIn4 (Cmcm)", "note": "In HSE06 the program warned of a possible lower state, with a gap or unpaired spins, though true metals can get that warning too. None was searched for. For a field along at least one axis, the Hall coefficient's sign depends on the scattering. In r²SCAN its bands' parts of the mean Hall coefficient for equal paths nearly cancel, so unequal scattering could change even its sign.", "r²SCAN": 0.864, "PBEsol": 1.01, "LAK": 1.07, "HSE06": 0.939, "r²SCAN with spin–orbit coupling": 0.51}], "agreement": {"margin": 0.05, "all methods": {"on_each_member's_sign": {"agree": 3, "disagree": 0}, "on_each_pair's_order": {"agree": 2, "disagree": 0, "too_close_to_tell": 1}}, "PBEsol against r²SCAN": {"on_each_member's_sign": {"agree": 3, "disagree": 0}, "on_each_pair's_order": {"agree": 2, "disagree": 0, "too_close_to_tell": 1}, "mean_difference": 0.0317, "mean_absolute_difference_as_percent_of_the_mean_size": 15.2, "mean_absolute_difference_in_changes_between_members_as_percent_of_their_mean_size": 31.9}, "LAK against r²SCAN": {"on_each_member's_sign": {"agree": 3, "disagree": 0}, "on_each_pair's_order": {"agree": 3, "disagree": 0}, "mean_difference": 0.26, "mean_absolute_difference_as_percent_of_the_mean_size": 33.4, "mean_absolute_difference_in_changes_between_members_as_percent_of_their_mean_size": 29.5}, "HSE06 against r²SCAN": {"on_each_member's_sign": {"agree": 3, "disagree": 0}, "on_each_pair's_order": {"agree": 3, "disagree": 0}, "mean_difference": 0.136, "mean_absolute_difference_as_percent_of_the_mean_size": 17.4, "mean_absolute_difference_in_changes_between_members_as_percent_of_their_mean_size": 27.0}, "r²SCAN with spin–orbit coupling against r²SCAN": {"on_each_member's_sign": {"agree": 3, "disagree": 0}, "on_each_pair's_order": {"agree": 3, "disagree": 0}, "mean_difference": -0.179, "mean_absolute_difference_as_percent_of_the_mean_size": 22.9, "mean_absolute_difference_in_changes_between_members_as_percent_of_their_mean_size": 31.4}}}, {"quantity": "the mean weak-field Hall coefficient at 295 K, for equal relaxation times, in 1e-10 m³/C", "methods_and_checks": ["Plane-wave PAW DFT, on perfect crystals at zero pressure, some of which may really be disordered, or stable only at another pressure or temperature. The main method is r²SCAN. Every method takes the main one's 0 K lattice. The transport is semiclassical, and the scattering isn't calculated: all states are assumed to have equal times. The mean is a third of the Hall tensor's trace, and is negative for electrons. Our Hall coefficients missed their lab check, which was fixed beforehand for equal paths. In 15 nonmagnetic compounds at room temperature, two of them silicides and none an aluminide, the main method's differed from the measured ones by a median 59%, with one sign wrong, and 5 of 14 elements' signs were wrong too. For equal times the compounds' differed by 57%, with no sign wrong. With the phonons' own scattering they differed by 39%, with no sign wrong, in the 14 that gave a value. Most of the measurements are of films or were read off figures, and three doubtful ones were left out. Other studies of three of our worst misses, which we looked for only afterwards, differ from those used by up to tenfold and lie nearer to ours, so these figures may overstate our errors up to twofold."], "members": [{"member": "SrNiIn4 (Cmcm)", "note": "In HSE06 the program warned of a possible lower state, with a gap or unpaired spins, though true metals can get that warning too. None was searched for. In r²SCAN its bands' parts of the mean Hall coefficient for equal paths nearly cancel, so unequal scattering could change even its sign.", "r²SCAN": 0.956, "PBEsol": 1.36, "LAK": 0.58, "HSE06": 0.479, "r²SCAN with spin–orbit coupling": 0.977}, {"member": "SrPdIn4 (Cmcm)", "note": "In HSE06 the program warned of a possible lower state, with a gap or unpaired spins, though true metals can get that warning too. None was searched for. For a field along at least one axis, the Hall coefficient's sign depends on the scattering. In r²SCAN its bands' parts of the mean Hall coefficient for equal paths nearly cancel, so unequal scattering could change even its sign.", "r²SCAN": 0.751, "PBEsol": 1.27, "LAK": 0.242, "HSE06": 0.498, "r²SCAN with spin–orbit coupling": 0.481}, {"member": "SrPtIn4 (Cmcm)", "note": "In HSE06 the program warned of a possible lower state, with a gap or unpaired spins, though true metals can get that warning too. None was searched for. For a field along at least one axis, the Hall coefficient's sign depends on the scattering. In r²SCAN its bands' parts of the mean Hall coefficient for equal paths nearly cancel, so unequal scattering could change even its sign.", "r²SCAN": 1.24, "PBEsol": 1.4, "LAK": 1.2, "HSE06": 1.33, "r²SCAN with spin–orbit coupling": 0.97}], "agreement": {"margin": 0.05, "all methods": {"on_each_member's_sign": {"agree": 3, "disagree": 0}, "on_each_pair's_order": {"agree": 1, "disagree": 0, "too_close_to_tell": 2}}, "PBEsol against r²SCAN": {"on_each_member's_sign": {"agree": 3, "disagree": 0}, "on_each_pair's_order": {"agree": 2, "disagree": 0, "too_close_to_tell": 1}, "mean_difference": 0.361, "mean_absolute_difference_as_percent_of_the_mean_size": 36.7, "mean_absolute_difference_in_changes_between_members_as_percent_of_their_mean_size": 73.4}, "LAK against r²SCAN": {"on_each_member's_sign": {"agree": 3, "disagree": 0}, "on_each_pair's_order": {"agree": 3, "disagree": 0}, "mean_difference": -0.308, "mean_absolute_difference_as_percent_of_the_mean_size": 31.4, "mean_absolute_difference_in_changes_between_members_as_percent_of_their_mean_size": 95.9}, "HSE06 against r²SCAN": {"on_each_member's_sign": {"agree": 3, "disagree": 0}, "on_each_pair's_order": {"agree": 2, "disagree": 0, "too_close_to_tell": 1}, "mean_difference": -0.213, "mean_absolute_difference_as_percent_of_the_mean_size": 27.8, "mean_absolute_difference_in_changes_between_members_as_percent_of_their_mean_size": 116.0}, "r²SCAN with spin–orbit coupling against r²SCAN": {"on_each_member's_sign": {"agree": 3, "disagree": 0}, "on_each_pair's_order": {"agree": 2, "disagree": 0, "too_close_to_tell": 1}, "mean_difference": -0.173, "mean_absolute_difference_as_percent_of_the_mean_size": 19.0, "mean_absolute_difference_in_changes_between_members_as_percent_of_their_mean_size": 59.5}}}, {"quantity": "the transverse magnetoresistance at 295 K, in 10 T and for a path of 10 nm, in %", "methods_and_checks": ["Plane-wave PAW DFT, on perfect crystals at zero pressure, some of which may really be disordered, or stable only at another pressure or temperature. The main method is r²SCAN. Every method takes the main one's 0 K lattice. The transport is semiclassical, and the scattering isn't calculated: all states are assumed to have equal paths. It's a mean over three axes at right angles, and has no lab check."], "members": [{"member": "SrNiIn4 (Cmcm)", "note": "In HSE06 the program warned of a possible lower state, with a gap or unpaired spins, though true metals can get that warning too. None was searched for.", "r²SCAN": 3.8, "PBEsol": 4.0, "LAK": 3.6, "HSE06": 3.7, "r²SCAN with spin–orbit coupling": 4.5}, {"member": "SrPdIn4 (Cmcm)", "note": "In HSE06 the program warned of a possible lower state, with a gap or unpaired spins, though true metals can get that warning too. None was searched for.", "r²SCAN": 3.8, "PBEsol": 4.1, "LAK": 3.7, "HSE06": 3.8, "r²SCAN with spin–orbit coupling": 4.4}, {"member": "SrPtIn4 (Cmcm)", "note": "In HSE06 the program warned of a possible lower state, with a gap or unpaired spins, though true metals can get that warning too. None was searched for.", "r²SCAN": 3.4, "PBEsol": 3.5, "LAK": 3.3, "HSE06": 3.4, "r²SCAN with spin–orbit coupling": 3.5}], "agreement": {"margin": 0.01, "all methods": {"on_each_member's_sign": {"agree": 3, "disagree": 0}, "on_each_pair's_order": {"agree": 2, "disagree": 1}}, "PBEsol against r²SCAN": {"on_each_member's_sign": {"agree": 3, "disagree": 0}, "on_each_pair's_order": {"agree": 2, "disagree": 0, "too_close_to_tell": 1}, "mean_difference": 0.2, "mean_absolute_difference_as_percent_of_the_mean_size": 5.5, "mean_absolute_difference_in_changes_between_members_as_percent_of_their_mean_size": 50.0}, "LAK against r²SCAN": {"on_each_member's_sign": {"agree": 3, "disagree": 0}, "on_each_pair's_order": {"agree": 2, "disagree": 0, "too_close_to_tell": 1}, "mean_difference": -0.133, "mean_absolute_difference_as_percent_of_the_mean_size": 3.6, "mean_absolute_difference_in_changes_between_members_as_percent_of_their_mean_size": 25.0}, "HSE06 against r²SCAN": {"on_each_member's_sign": {"agree": 3, "disagree": 0}, "on_each_pair's_order": {"agree": 2, "disagree": 0, "too_close_to_tell": 1}, "mean_difference": -0.0333, "mean_absolute_difference_as_percent_of_the_mean_size": 0.9, "mean_absolute_difference_in_changes_between_members_as_percent_of_their_mean_size": 25.0}, "r²SCAN with spin–orbit coupling against r²SCAN": {"on_each_member's_sign": {"agree": 3, "disagree": 0}, "on_each_pair's_order": {"agree": 2, "disagree": 0, "too_close_to_tell": 1}, "mean_difference": 0.467, "mean_absolute_difference_as_percent_of_the_mean_size": 12.7, "mean_absolute_difference_in_changes_between_members_as_percent_of_their_mean_size": 150.0}}}]}